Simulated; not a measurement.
{"formula": "PbCd3(CO3)4", "space_group": "R32", "property": "orbital make-up of the electronic states", "method": {"name": "r²SCAN, with Löwdin's projections of the states", "program": "our DFT code", "known_error": "In our tests on 61 crystals, our DFT code and VASP agreed within 0.05 eV on a centre and 1 point on a share nine times in ten, but another choice of orbitals often changes a share by 10 to 60% of itself, and typically moves a centre by 0.1 eV, or by 0.3 for an early metal's d and 0.7 for a metal's p."}, "notes": ["Our DFT code projects the states on free atoms' orbitals, made orthogonal by Löwdin's method, and our own script averages over energy, so counts and shares are approximate.", "A shell's centre is the mean energy of the middle 80% of its filled states, over all its element's atoms, and its marks are the means around their 10% and 90% points. Its count includes its share of the bonds, so a formally empty shell has one too.", "What a shell has below the lowest energy that is counted, as in the 2s bands of N, O and F, is left out, so its count can be short.", "In our tests against measurement (in arXiv:1505.05245 and arXiv:2007.11150), r²SCAN put the d states of Zn and Cd 1.6 to 3.2 eV too high.", "Energies are from the valence-band top, and states are counted down to −12 eV, or −17 for Pb 6s and Cd 4d. A shell may have gaps between its marks, so its centre is a mean and needn't be a level. Weight in a distant band can pull a mark far out, and the centre too.", "The shares of the highest filled and the lowest empty state are means over any states that are degenerate with them. Those within 0.3 eV can differ, since a flatter band nearby can outweigh that state.", "These states are calculated without spin–orbit coupling, which would split Pb 6p.", "The remaining notes are on the crystal's structure and ground state.", "The gap in r²SCAN is typically 20 to 30% too narrow, by our tests.", "With spin–orbit coupling a gap in r²SCAN is usually too narrow, so it needn't be nearer the real one than the gap without."], "caution": "Some of these results are doubtful; see the notes after them.", "structure": {"cell": {"a": 10.088, "c": 8.502}, "sites": [["Pb", "3a", 0, 0, 0], ["Cd", "9d", 0.5307, 0, 0], ["C", "3b", 0, 0, 0.5], ["C", "9e", 0.4669, 0, 0.5], ["O", "9e", 0.5946, 0, 0.5], ["O", "9e", 0.8724, 0, 0.5], ["O", "18f", 0.0075, 0.2058, 0.8208]], "relaxed_in": "r²SCAN", "starting_structure": "a calculated one from the Alexandria database"}, "values": {"filled_shells": {"Pb 6s": {"electrons_per_atom": 1.9, "centre_eV": -5.41, "lower_mark_eV": -8.7, "upper_mark_eV": -0.6}, "Pb 6p": {"electrons_per_atom": 0.8, "centre_eV": -4.44, "lower_mark_eV": -8.4, "upper_mark_eV": -1.9}, "Cd 4d": {"electrons_per_atom": 10.0, "centre_eV": -6.54, "lower_mark_eV": -7.9, "upper_mark_eV": -4.8}, "C 2p": {"electrons_per_atom": 1.4, "centre_eV": -6.45, "lower_mark_eV": -7.9, "upper_mark_eV": -4.8}, "O 2p": {"electrons_per_atom": 4.9, "centre_eV": -3.7, "lower_mark_eV": -8.2, "upper_mark_eV": -0.9}}, "shares_within_0.3_eV_of_the_valence_band_top_percent": {"O 2p": 90, "Pb 6s": 5, "Cd 4d": 3, "the rest": 1}, "shares_within_0.3_eV_of_the_conduction_band_bottom_percent": {"Pb 6p": 19, "O 2p": 9, "C 2p": 9, "Pb 6s": 1, "the rest": 63}, "shares_of_the_highest_filled_state_percent": {"O 2p": 90, "Pb 6s": 5, "Cd 4d": 3, "the rest": 1}, "shares_of_the_lowest_empty_state_percent": {"O 2p": 7, "Pb 6s": 2, "the rest": 91}}, "ground_state": {"method": "r²SCAN", "program": "our DFT code", "energy_above_hull_meV_per_atom": 23, "magnetic_order": "none"}, "notes_on_the_results": {"notes": ["The rest of the states lies in shells that aren't named, such as most elements' outer s, or in no orbital, as between the atoms. At the conduction-band bottom it is so large that the named shells are a poor description. Most metals' empty p shells aren't projected on, so their neighbours' counts and shares take in part of that weight."]}, "run_times": {"this_property": ["Our DFT code, r²SCAN single point with density of states (20 atoms, 4×4×4 k-mesh, 9×9×9 k-mesh for the density of states): 32 s on 16 vCPUs (Intel Xeon)."]}}